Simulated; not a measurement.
{"material": "amorphous SiO₂/largely crystalline HfO₂ with an oxide layer of 75% Zr and 25% Na", "family": "dipole layers between amorphous silica and largely crystalline hafnia", "design": {"dopant": "Zr", "codopant": "Na", "share": 25}, "added_cations_1e14_per_cm2": {"Na": 1.81, "Zr": 5.44}, "method": "Learned potentials made this structure. NEP89 quenched the two films, and PET-MAD relaxed them, and then, with every mass set to 25 u, melted the middle of the stack at 5000 K, held it at 3200 K for 4.5 ps, cooled it to 1400 K in 9 ps and then to 100 K, and relaxed it. r²SCAN at 500 eV (PAW, Γ point, dipole correction) then relaxed it for up to 12 steps, towards 0.12 eV/Å. Atoms tagged 0 stayed where the potentials put them, and those tagged 2 moved as one body. The undoped stacks' and crystalline oxides' values were calculated beforehand in the DFT code, with the same PAW files. A threshold shift is the vacuum step of a blank, which is the same stack with a layer of HfO₂, less this stack's.", "check_against_measurements": "This method missed its check: for six elements, differences between mean shifts were 0.32 V off, where 0.25 was allowed and predicting no change gives 0.44. That supports a large change's direction, and not its size. The other quantities are unchecked. No measured shift was compared for Na. No measured shift was compared for Zr.", "limits": "There is no silicon channel, gate metal or fixed charge, and the layer was put at the interface by hand. The potentials have no explicit long-range electrostatics. PET-MAD's energies favour large dipoles more than r²SCAN's do, so it probably exaggerates differences between layers. The slab's free faces can set its gap. The melt's height is fixed by an assumed volume for each oxide, which the added thickness mostly repeats.", "note": "This is one small glass. Its step scatters from glass to glass by 0.6 to 1.2 V, depending on the layer, so only the mean of many is a prediction. A state's shares are as the DFT code divides it among the atoms, and another division would give other shares.", "zero_of_the_shifts": "The blank only adds HfO₂ to HfO₂, which should shift nothing, yet its vacuum step lies 0.26 ± 0.05 V from that of the stack with no layer, for an unknown cause. So the zero of these shifts is unsure by about that much, and those from the blank were mostly more negative than the measured ones.", "threshold_shift_of_all_cells_V": {"mean": -0.462, "standard_error": 0.076, "cells": 128, "mean_from_the_stack_with_no_layer": -0.198}, "r2SCAN": {"vacuum_step_hafnia_less_silica_eV": -1.071, "slab_gap_eV": 4.449, "highest_filled_state_shares": {"O": 0.95, "Si": 0.0, "Hf": 0.03, "Zr": 0.01, "Na": 0.0}, "lowest_empty_state_shares": {"O": 0.4, "Si": 0.01, "Hf": 0.23, "Zr": 0.36, "Na": 0.0}, "threshold_shift_V": -0.448, "largest_force_left_eV_per_angstrom": 0.117, "dopants": {"Na": {"effective_coordination_number": 4.98, "oxygen_bond_angstrom": 2.453, "share_of_its_oxygens_on_Si": 0.56, "share_of_its_oxygens_on_Hf": 0.44}, "Zr": {"effective_coordination_number": 5.34, "oxygen_bond_angstrom": 2.078, "share_of_its_oxygens_on_Si": 0.33, "share_of_its_oxygens_on_Hf": 0.54}}, "Si_O_Si_bridges": 44, "oxygens_on_one_Si": 8, "O_O_bonds": 0}, "structure_from_the_learned_potentials": {"cell_angstrom": [10.5, 10.5, 29.0], "elements": "O Si O Si O O O Si O O Si Si O O Si Si O Si O Si O O O O O O Si O O Si Si O Si O O O O O O O O O Si O Si Si Si Si O O O O O O O O Si Si O O O O Si Si O O Si O O O O Si O O Hf O Hf O O O O O O O Hf Hf O Hf O O O O O O O O O O O Hf O Hf O O O Hf Hf O Hf O Hf O O O O Hf O O O O O Hf Hf Hf O Hf O Hf O O O O O Hf Hf O Hf Hf Hf O Hf O Hf O Zr O O Zr O Zr Na Zr O O O O O O O O O Na Zr Zr O", "tags": "100110101110011100010110001110011100100000011001011110001000101100111110121121111111111222122111222222212111222122212121222111112221211222211122111111111111111111111", "positions_angstrom": [[6.707, 2.797, 12.133], [8.084, 5.656, 6.611], [2.458, 1.23, 7.807], [1.647, 0.966, 13.896], [4.348, 6.373, 9.972], [4.621, 7.228, 5.516], [2.221, 2.792, 9.958], [8.967, 0.831, 7.196], [8.228, 0.882, 12.976], [5.905, 8.428, 10.522], [2.625, 1.743, 11.145], [7.81, 8.662, 6.813], [7.625, 8.585, 8.446], [8.303, 7.142, 10.509], [4.972, 7.276, 11.163], [6.735, 9.327, 9.527], [8.011, 5.58, 8.24], [2.859, 3.557, 5.778], [8.404, 7.239, 6.284], [9.599, 4.978, 12.244], [5.014, 1.647, 7.254], [0.539, 5.418, 12.755], [0.249, 0.191, 14.058], [6.356, 9.006, 6.181], [0.539, 3.223, 7.976], [4.599, 8.04, 7.98], [5.648, 1.828, 11.338], [9.298, 4.846, 10.641], [8.507, 6.072, 12.883], [5.016, 5.669, 5.93], [3.93, 6.607, 8.406], [7.878, 10.247, 10.242], [1.262, 7.316, 9.285], [3.947, 7.906, 12.221], [9.648, 1.973, 6.247], [4.716, 5.544, 7.508], [2.916, 7.423, 14.409], [10.43, 6.488, 8.964], [6.643, 5.344, 5.846], [5.637, 10.237, 8.769], [2.336, 6.854, 8.164], [2.965, 3.714, 7.39], [6.07, 1.26, 8.401], [6.142, 6.505, 12.048], [7.069, 10.204, 12.918], [10.417, 3.417, 6.457], [4.815, 8.59, 6.45], [7.645, 7.159, 12.0], [9.85, 0.458, 8.49], [2.526, 0.238, 10.534], [8.82, 2.067, 10.641], [1.727, 1.809, 12.502], [1.756, 6.846, 10.731], [3.967, 4.629, 5.183], [7.546, 1.38, 7.754], [0.984, 8.976, 9.055], [9.226, 0.62, 9.996], [3.644, 0.997, 6.665], [3.87, 9.921, 6.235], [9.304, 4.615, 6.226], [4.114, 2.154, 11.637], [1.226, 3.705, 5.475], [8.986, 6.009, 9.517], [8.28, 2.305, 12.15], [8.76, 9.914, 6.408], [3.258, 1.998, 5.419], [1.225, 9.742, 10.566], [7.662, 8.686, 12.621], [5.936, 2.105, 9.765], [9.125, 3.499, 12.893], [10.437, 0.149, 10.897], [2.073, 2.758, 8.342], [1.344, 5.136, 19.718], [3.203, 9.089, 21.995], [8.263, 3.659, 17.79], [3.222, 7.68, 18.238], [1.45, 7.975, 22.28], [8.307, 10.423, 19.72], [1.418, 10.464, 19.908], [3.112, 2.268, 17.997], [10.158, 9.856, 18.305], [8.713, 5.178, 19.241], [6.514, 10.288, 17.855], [8.808, 4.979, 16.325], [3.128, 1.08, 19.746], [1.543, 3.692, 18.296], [5.024, 5.184, 19.982], [10.201, 0.062, 23.383], [8.45, 4.16, 23.809], [4.948, 4.159, 23.817], [4.951, 10.415, 19.896], [8.452, 1.354, 23.758], [1.453, 9.414, 23.807], [4.962, 7.672, 20.13], [6.573, 2.327, 18.087], [1.482, 2.462, 20.109], [10.2, 9.09, 21.994], [8.449, 9.412, 23.809], [4.95, 6.602, 23.76], [3.202, 5.309, 23.385], [10.198, 1.312, 21.799], [3.203, 0.059, 23.386], [1.448, 6.604, 23.752], [8.384, 2.426, 20.109], [1.446, 1.355, 23.756], [10.085, 1.082, 19.636], [10.234, 6.41, 19.736], [1.846, 1.859, 15.246], [6.701, 0.06, 23.386], [3.203, 3.84, 21.994], [8.449, 2.724, 22.283], [0.411, 7.142, 17.972], [6.697, 3.841, 21.996], [3.202, 1.313, 21.803], [4.951, 9.41, 23.813], [10.288, 6.281, 16.216], [6.695, 6.563, 21.804], [3.19, 10.242, 18.173], [6.698, 9.091, 21.993], [1.448, 9.617, 16.423], [10.2, 6.562, 21.799], [8.449, 7.975, 22.283], [6.699, 5.309, 23.387], [1.502, 8.971, 18.45], [4.878, 2.474, 20.138], [8.256, 9.1, 18.012], [8.511, 7.653, 20.017], [3.219, 6.287, 19.679], [1.453, 4.162, 23.809], [3.202, 6.563, 21.802], [4.954, 1.353, 23.762], [9.019, 7.888, 16.548], [8.452, 6.601, 23.753], [4.953, 3.745, 18.562], [6.801, 6.308, 19.571], [10.202, 3.838, 21.994], [4.95, 7.973, 22.284], [1.452, 2.724, 22.282], [10.202, 5.31, 23.382], [1.274, 8.943, 11.986], [6.682, 1.077, 19.708], [8.54, 10.328, 16.258], [4.95, 2.722, 22.286], [6.699, 1.315, 21.802], [4.893, 8.919, 18.428], [10.15, 2.556, 18.122], [2.99, 10.481, 14.096], [10.238, 9.357, 15.481], [4.425, 9.323, 16.176], [3.228, 0.695, 16.303], [10.261, 2.882, 15.433], [1.679, 7.191, 12.768], [3.316, 4.823, 18.174], [6.622, 7.73, 18.161], [7.902, 2.596, 15.947], [4.895, 1.624, 15.92], [6.29, 10.101, 14.333], [6.539, 4.866, 18.019], [0.239, 7.52, 14.597], [0.912, 4.659, 16.694], [5.937, 0.303, 11.867], [7.436, 4.482, 14.547], [4.157, 8.867, 14.267], [6.795, 0.981, 16.112], [1.466, 7.715, 20.195]]}, "structure_after_r2SCAN": {"cell_angstrom": [10.5, 10.5, 29.0], "elements": "O Si O Si O O O Si O O Si Si O O Si Si O Si O Si O O O O O O Si O O Si Si O Si O O O O O O O O O Si O Si Si Si Si O O O O O O O O Si Si O O O O Si Si O O Si O O O O Si O O Hf O Hf O O O O O O O Hf Hf O Hf O O O O O O O O O O O Hf O Hf O O O Hf Hf O Hf O Hf O O O O Hf O O O O O Hf Hf Hf O Hf O Hf O O O O O Hf Hf O Hf Hf Hf O Hf O Hf O Zr O O Zr O Zr Na Zr O O O O O O O O O Na Zr Zr O", "tags": "100110101110011100010110001110011100100000011001011110001000101100111110121121111111111222122111222222212111222122212121222111112221211222211122111111111111111111111", "positions_angstrom": [[6.668, 2.798, 12.104], [8.084, 5.656, 6.611], [2.458, 1.23, 7.807], [1.491, 1.079, 13.715], [4.349, 6.335, 9.957], [4.621, 7.228, 5.516], [2.266, 2.872, 9.927], [8.967, 0.831, 7.196], [8.113, 0.845, 12.931], [5.935, 8.372, 10.481], [2.609, 1.808, 11.104], [7.81, 8.662, 6.813], [7.625, 8.585, 8.446], [8.324, 7.121, 10.498], [4.99, 7.241, 11.13], [6.735, 9.326, 9.52], [8.011, 5.58, 8.24], [2.859, 3.557, 5.778], [8.404, 7.239, 6.284], [9.568, 4.917, 12.218], [5.014, 1.647, 7.254], [0.486, 5.361, 12.772], [0.083, 0.33, 13.818], [6.356, 9.006, 6.181], [0.539, 3.223, 7.976], [4.599, 8.04, 7.98], [5.606, 1.85, 11.29], [9.294, 4.808, 10.612], [8.479, 6.019, 12.851], [5.016, 5.669, 5.93], [3.93, 6.607, 8.406], [7.895, 10.207, 10.249], [1.26, 7.318, 9.28], [3.987, 7.93, 12.148], [9.648, 1.973, 6.247], [4.716, 5.544, 7.508], [2.841, 7.457, 14.311], [10.43, 6.488, 8.964], [6.643, 5.344, 5.846], [5.637, 10.237, 8.769], [2.336, 6.854, 8.164], [2.965, 3.714, 7.39], [6.07, 1.26, 8.401], [6.145, 6.446, 12.003], [6.977, 10.159, 12.787], [10.417, 3.417, 6.457], [4.815, 8.59, 6.45], [7.638, 7.124, 11.971], [9.85, 0.458, 8.49], [2.517, 0.304, 10.495], [8.786, 2.039, 10.616], [1.615, 1.968, 12.363], [1.732, 6.819, 10.718], [3.967, 4.629, 5.183], [7.546, 1.38, 7.754], [0.984, 8.976, 9.055], [9.228, 0.596, 9.996], [3.644, 0.997, 6.665], [3.87, 9.921, 6.235], [9.304, 4.615, 6.226], [4.088, 2.185, 11.645], [1.226, 3.705, 5.475], [8.997, 5.991, 9.508], [8.228, 2.268, 12.119], [8.76, 9.914, 6.408], [3.258, 1.998, 5.419], [1.25, 9.761, 10.545], [7.636, 8.656, 12.572], [5.894, 2.15, 9.725], [9.094, 3.443, 12.853], [10.438, 0.13, 10.891], [2.073, 2.758, 8.342], [1.136, 5.181, 19.296], [3.015, 9.13, 21.6], [8.078, 3.709, 17.454], [3.038, 7.728, 17.866], [1.262, 8.016, 21.885], [8.154, 10.475, 19.346], [1.215, 10.51, 19.54], [2.96, 2.328, 17.639], [9.989, 9.914, 17.876], [8.508, 5.23, 18.893], [6.341, 10.333, 17.531], [8.615, 5.042, 16.005], [2.943, 1.138, 19.385], [1.362, 3.749, 17.886], [4.834, 5.223, 19.598], [10.013, 0.103, 22.988], [8.262, 4.2, 23.414], [4.76, 4.2, 23.421], [4.776, 10.461, 19.552], [8.264, 1.394, 23.363], [1.265, 9.454, 23.412], [4.78, 7.7, 19.744], [6.4, 2.37, 17.717], [1.296, 2.511, 19.711], [10.012, 9.13, 21.599], [8.261, 9.452, 23.414], [4.762, 6.643, 23.364], [3.014, 5.35, 22.99], [10.01, 1.353, 21.403], [3.015, 0.099, 22.991], [1.26, 6.644, 23.357], [8.202, 2.481, 19.706], [1.258, 1.396, 23.36], [9.918, 1.13, 19.24], [10.039, 6.458, 19.345], [1.666, 1.962, 15.07], [6.513, 0.101, 22.99], [3.015, 3.88, 21.599], [8.261, 2.765, 21.888], [0.198, 7.202, 17.582], [6.509, 3.881, 21.6], [3.014, 1.353, 21.408], [4.763, 9.451, 23.417], [10.078, 6.337, 15.829], [6.507, 6.604, 21.408], [3.007, 10.287, 17.863], [6.51, 9.132, 21.598], [1.328, 9.679, 16.078], [10.012, 6.602, 21.404], [8.261, 8.016, 21.888], [6.511, 5.349, 22.992], [1.323, 9.018, 18.085], [4.698, 2.519, 19.75], [8.063, 9.137, 17.657], [8.321, 7.715, 19.614], [3.024, 6.328, 19.282], [1.265, 4.202, 23.414], [3.014, 6.604, 21.406], [4.766, 1.394, 23.366], [8.819, 7.962, 16.151], [8.264, 6.641, 23.358], [4.766, 3.794, 18.177], [6.6, 6.354, 19.18], [10.014, 3.878, 21.599], [4.762, 8.013, 21.889], [1.264, 2.764, 21.886], [10.014, 5.35, 22.987], [1.363, 8.963, 11.946], [6.507, 1.113, 19.337], [8.361, 10.421, 15.946], [4.762, 2.763, 21.891], [6.511, 1.355, 21.406], [4.712, 8.98, 18.078], [9.977, 2.615, 17.726], [2.841, 10.608, 13.874], [10.075, 9.466, 15.211], [4.29, 9.423, 15.939], [3.085, 0.804, 16.034], [10.052, 2.934, 15.133], [1.593, 7.168, 12.748], [3.134, 4.877, 17.788], [6.432, 7.77, 17.771], [7.717, 2.67, 15.604], [4.737, 1.721, 15.565], [6.105, 10.063, 14.136], [6.346, 4.915, 17.634], [0.11, 7.644, 14.275], [0.729, 4.753, 16.321], [5.892, 0.294, 11.708], [7.143, 4.529, 14.302], [4.009, 8.968, 14.053], [6.624, 1.06, 15.811], [1.274, 7.751, 19.803]]}, "run_times": ["melt and quench of 2 cells with the learned potential PET-MAD, 64 runs (165 atoms): 2,110 to 6,546 s each on 4 vCPUs (AMD EPYC, Intel Xeon).", "r²SCAN relaxation, 128 runs (165 atoms): 109 to 1,124 s each on 16 vCPUs (AMD EPYC, Intel Xeon).", "HSE06 single point, 4 runs (165 atoms): 453 to 757 s each on 16 vCPUs (AMD EPYC)."]}